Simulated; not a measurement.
{"material": "amorphous SiO₂/largely crystalline HfO₂ with an oxide layer of 75% Lu and 25% Sr", "family": "dipole layers between amorphous silica and largely crystalline hafnia", "design": {"dopant": "Lu", "codopant": "Sr", "share": 25}, "added_cations_1e14_per_cm2": {"Lu": 5.44, "Sr": 1.81}, "method": "Learned potentials made this structure. NEP89 quenched the two films, and PET-MAD relaxed them, and then, with every mass set to 25 u, melted the middle of the stack at 5000 K, held it at 3200 K for 4.5 ps, cooled it to 1400 K in 9 ps and then to 100 K, and relaxed it. r²SCAN at 500 eV (PAW, Γ point, dipole correction) then relaxed it for up to 12 steps, towards 0.12 eV/Å. Atoms tagged 0 stayed where the potentials put them, and those tagged 2 moved as one body. The undoped stacks' and crystalline oxides' values were calculated beforehand in the DFT code, with the same PAW files. A threshold shift is the vacuum step of a blank, which is the same stack with a layer of HfO₂, less this stack's.", "check_against_measurements": "This method missed its check: for six elements, differences between mean shifts were 0.32 V off, where 0.25 was allowed and predicting no change gives 0.44. That supports a large change's direction, and not its size. The other quantities are unchecked. No measured shift was compared for Lu. Measured with Sr alone, in other stacks: the most negative of five caps of unknown dose (Kirsch et al., Applied Physics Letters, 2008), whose shifts were 0.25 to 0.6 V in size (Sivasubramani et al., VLSI Symposium 2007).", "limits": "There is no silicon channel, gate metal or fixed charge, and the layer was put at the interface by hand. The potentials have no explicit long-range electrostatics. PET-MAD's energies favour large dipoles more than r²SCAN's do, so it probably exaggerates differences between layers. The slab's free faces can set its gap. The melt's height is fixed by an assumed volume for each oxide, which the added thickness mostly repeats.", "note": "This is one small glass. Its step scatters from glass to glass by 0.6 to 1.2 V, depending on the layer, so only the mean of many is a prediction. A state's shares are as the DFT code divides it among the atoms, and another division would give other shares.", "zero_of_the_shifts": "The blank only adds HfO₂ to HfO₂, which should shift nothing, yet its vacuum step lies 0.26 ± 0.05 V from that of the stack with no layer, for an unknown cause. So the zero of these shifts is unsure by about that much, and those from the blank were mostly more negative than the measured ones.", "threshold_shift_of_all_cells_V": {"mean": -0.418, "standard_error": 0.079, "cells": 126, "mean_from_the_stack_with_no_layer": -0.154}, "r2SCAN": {"vacuum_step_hafnia_less_silica_eV": -0.361, "slab_gap_eV": 4.057, "highest_filled_state_shares": {"O": 0.96, "Si": 0.0, "Hf": 0.04, "Lu": 0.0, "Sr": 0.0}, "lowest_empty_state_shares": {"O": 0.61, "Si": 0.07, "Hf": 0.19, "Lu": 0.09, "Sr": 0.04}, "threshold_shift_V": -1.067, "largest_force_left_eV_per_angstrom": 0.079, "dopants": {"Lu": {"effective_coordination_number": 5.13, "oxygen_bond_angstrom": 2.21, "share_of_its_oxygens_on_Si": 0.52, "share_of_its_oxygens_on_Hf": 0.63}, "Sr": {"effective_coordination_number": 4.85, "oxygen_bond_angstrom": 2.53, "share_of_its_oxygens_on_Si": 0.78, "share_of_its_oxygens_on_Hf": 0.33}}, "Si_O_Si_bridges": 38, "oxygens_on_one_Si": 20, "O_O_bonds": 0}, "structure_from_the_learned_potentials": {"cell_angstrom": [10.5, 10.5, 29.0], "elements": "O Si Si Si O O O Si O O O Si Si O Si O Si Si Si O Si O O Si O O O Si Si O O O O O Si O O Si O O Si O O O O Si O O Si O O O O Si O Si O O O Si Si O O Si O O O O O O O O O O O O O O O Hf O O O Hf O O O Hf O O Hf O Hf O O O O Hf O O O Hf O O Hf O O Hf Hf Hf O O O Hf O Hf O O O O O Hf Hf Hf Hf O O O Hf Hf O O Hf O O O Hf Hf Hf O Hf O O O O O Lu Lu O O O Lu O Lu O Lu O O Lu O Sr O Sr", "tags": "0011110000011011100100011010011000111010011111001101010011111000110111101221211111121212122121112112222112212112212122121212211112221222112122211111111111111111111", "positions_angstrom": [[3.377, 3.662, 5.863], [4.443, 4.417, 6.847], [7.264, 6.673, 8.958], [3.031, 1.418, 13.91], [9.681, 5.266, 15.781], [1.054, 4.452, 14.049], [4.053, 10.207, 8.312], [3.452, 9.07, 7.309], [10.32, 10.194, 5.677], [0.429, 7.787, 6.96], [9.6, 4.135, 7.174], [6.182, 9.806, 11.922], [5.277, 0.259, 9.226], [0.727, 4.237, 5.219], [6.605, 5.243, 14.618], [5.461, 1.871, 9.125], [0.549, 8.809, 13.71], [1.226, 7.245, 8.308], [0.24, 4.218, 8.293], [8.518, 6.728, 20.075], [5.361, 7.169, 6.791], [0.87, 9.965, 8.132], [9.397, 2.346, 5.186], [0.256, 7.283, 11.228], [0.656, 1.189, 10.118], [4.699, 8.564, 6.405], [7.258, 8.965, 10.97], [9.644, 3.925, 5.588], [10.428, 0.563, 8.807], [1.08, 8.184, 12.292], [9.108, 10.394, 9.486], [4.219, 6.012, 6.724], [7.773, 5.666, 7.819], [6.551, 6.678, 5.799], [1.858, 1.855, 10.986], [4.759, 3.733, 10.923], [10.085, 3.917, 9.735], [0.819, 9.331, 6.631], [5.507, 5.136, 15.816], [2.749, 7.837, 8.146], [1.814, 3.294, 6.066], [7.043, 5.998, 10.399], [2.353, 1.223, 12.378], [5.569, 8.602, 12.821], [8.08, 10.329, 15.148], [8.6, 0.273, 13.681], [6.019, 4.172, 6.454], [0.948, 5.666, 8.404], [7.889, 9.362, 9.484], [6.663, 10.093, 8.721], [9.992, 1.498, 7.553], [9.876, 9.875, 13.26], [1.41, 1.772, 5.656], [4.325, 2.97, 9.606], [2.364, 9.515, 6.181], [7.235, 5.285, 6.309], [5.152, 10.474, 10.858], [3.027, 2.038, 9.895], [0.621, 7.794, 9.727], [0.136, 4.34, 11.226], [7.488, 5.705, 19.273], [4.112, 3.984, 8.372], [5.928, 7.349, 8.319], [10.37, 1.303, 5.972], [7.232, 0.303, 12.673], [1.375, 3.331, 11.488], [1.483, 3.366, 7.664], [9.248, 7.204, 11.722], [4.067, 0.179, 13.985], [0.899, 5.761, 11.311], [4.721, 8.518, 15.975], [8.346, 4.826, 5.193], [1.546, 6.647, 20.171], [3.393, 5.377, 21.997], [10.392, 0.126, 21.994], [5.109, 8.874, 20.159], [6.892, 7.905, 21.806], [8.691, 1.378, 20.16], [2.859, 2.265, 17.586], [3.217, 8.643, 19.652], [6.689, 0.22, 18.691], [1.216, 9.262, 19.677], [1.687, 1.391, 20.124], [10.393, 3.903, 23.382], [5.263, 3.151, 18.432], [8.641, 2.61, 23.754], [8.002, 4.188, 19.489], [1.642, 1.24, 22.276], [6.616, 8.354, 17.76], [5.142, 7.862, 23.762], [3.393, 3.902, 23.379], [0.141, 0.643, 17.687], [5.144, 1.239, 22.276], [3.126, 6.783, 14.075], [2.998, 4.295, 19.567], [7.466, 6.649, 14.663], [3.391, 2.651, 21.793], [10.393, 7.723, 19.632], [5.124, 1.471, 20.265], [1.646, 5.05, 23.813], [3.392, 0.124, 21.99], [8.643, 6.495, 22.294], [1.642, 2.609, 23.747], [2.745, 5.098, 16.662], [3.83, 8.675, 14.222], [8.643, 10.306, 23.81], [10.393, 5.379, 22.001], [6.864, 2.267, 19.45], [10.392, 9.159, 23.389], [1.078, 2.028, 16.75], [5.562, 1.327, 16.241], [5.143, 2.608, 23.748], [10.385, 2.655, 21.795], [9.715, 3.8, 14.254], [5.143, 5.049, 23.812], [9.14, 4.121, 17.515], [10.384, 7.906, 21.807], [8.64, 7.863, 23.768], [1.901, 9.263, 14.44], [6.891, 2.653, 21.794], [7.549, 3.893, 14.725], [8.642, 1.243, 22.279], [10.423, 0.449, 19.608], [5.145, 6.491, 22.29], [6.894, 3.902, 23.382], [10.41, 7.694, 14.737], [0.516, 3.849, 18.075], [1.808, 1.454, 15.017], [5.335, 10.101, 17.236], [3.393, 9.158, 23.385], [6.895, 5.378, 21.998], [1.644, 10.305, 23.807], [3.473, 2.417, 19.562], [5.142, 10.305, 23.808], [1.64, 7.863, 23.76], [8.644, 5.051, 23.814], [6.977, 8.941, 19.677], [1.942, 5.441, 18.485], [6.893, 9.157, 23.388], [9.784, 2.74, 15.997], [1.643, 6.492, 22.29], [6.894, 0.125, 21.994], [3.39, 7.903, 21.805], [9.087, 9.287, 19.525], [3.701, 10.048, 18.268], [7.895, 2.549, 17.638], [5.203, 6.698, 17.381], [8.9, 7.222, 16.186], [5.979, 6.201, 19.413], [8.326, 7.928, 8.926], [8.919, 1.868, 13.714], [7.273, 7.032, 12.29], [3.368, 7.122, 18.377], [4.37, 3.239, 16.416], [7.889, 5.855, 17.645], [7.578, 1.812, 15.733], [6.079, 5.279, 13.068], [9.373, 4.203, 12.219], [1.485, 6.098, 15.224], [0.136, 6.83, 17.833], [3.395, 4.73, 12.709], [3.829, 2.823, 14.198], [7.031, 3.582, 11.511]]}, "structure_after_r2SCAN": {"cell_angstrom": [10.5, 10.5, 29.0], "elements": "O Si Si Si O O O Si O O O Si Si O Si O Si Si Si O Si O O Si O O O Si Si O O O O O Si O O Si O O Si O O O O Si O O Si O O O O Si O Si O O O Si Si O O Si O O O O O O O O O O O O O O O Hf O O O Hf O O O Hf O O Hf O Hf O O O O Hf O O O Hf O O Hf O O Hf Hf Hf O O O Hf O Hf O O O O O Hf Hf Hf Hf O O O Hf Hf O O Hf O O O Hf Hf Hf O Hf O O O O O Lu Lu O O O Lu O Lu O Lu O O Lu O Sr O Sr", "tags": "0011110000011011100100011010011000111010011111001101010011111000110111101221211111121212122121112112222112212112212122121212211112221222112122211111111111111111111", "positions_angstrom": [[3.377, 3.662, 5.863], [4.443, 4.417, 6.847], [7.285, 6.696, 8.936], [3.15, 1.521, 13.786], [9.776, 5.442, 15.619], [1.187, 4.596, 13.947], [4.053, 10.207, 8.312], [3.452, 9.07, 7.309], [10.32, 10.194, 5.677], [0.429, 7.787, 6.96], [9.6, 4.135, 7.174], [6.253, 9.882, 11.85], [5.316, 0.276, 9.152], [0.727, 4.237, 5.219], [6.725, 5.344, 14.508], [5.494, 1.876, 9.001], [0.662, 8.96, 13.594], [1.226, 7.245, 8.308], [0.24, 4.218, 8.293], [8.718, 6.922, 19.846], [5.361, 7.169, 6.791], [0.87, 9.965, 8.132], [9.397, 2.346, 5.186], [0.316, 7.356, 11.2], [0.668, 1.224, 10.091], [4.699, 8.564, 6.405], [7.28, 8.992, 10.89], [9.644, 3.925, 5.588], [10.428, 0.563, 8.807], [1.187, 8.28, 12.197], [9.104, 10.423, 9.482], [4.219, 6.012, 6.724], [7.773, 5.666, 7.819], [6.551, 6.678, 5.799], [1.896, 1.901, 10.916], [4.848, 3.675, 10.893], [10.076, 3.939, 9.725], [0.819, 9.331, 6.631], [5.626, 5.299, 15.692], [2.749, 7.837, 8.146], [1.814, 3.294, 6.066], [7.106, 6.032, 10.378], [2.419, 1.282, 12.294], [5.652, 8.681, 12.756], [8.221, 10.396, 14.996], [8.721, 0.383, 13.534], [6.019, 4.172, 6.454], [0.948, 5.666, 8.404], [7.902, 9.377, 9.411], [6.685, 10.093, 8.622], [9.992, 1.498, 7.553], [10.033, 10.05, 13.091], [1.41, 1.772, 5.656], [4.38, 2.947, 9.572], [2.364, 9.515, 6.181], [7.235, 5.285, 6.309], [5.219, 10.532, 10.786], [3.062, 2.038, 9.819], [0.612, 7.843, 9.685], [0.199, 4.412, 11.171], [7.648, 5.893, 19.108], [4.112, 3.984, 8.372], [5.928, 7.349, 8.319], [10.37, 1.303, 5.972], [7.341, 0.377, 12.54], [1.441, 3.399, 11.389], [1.483, 3.366, 7.664], [9.319, 7.307, 11.712], [4.198, 0.288, 13.84], [0.957, 5.834, 11.242], [4.863, 8.65, 15.852], [8.346, 4.826, 5.193], [1.694, 6.809, 19.955], [3.595, 5.586, 21.772], [10.594, 0.334, 21.769], [5.318, 9.123, 19.912], [7.094, 8.113, 21.581], [8.886, 1.572, 19.946], [3.036, 2.465, 17.392], [3.423, 8.88, 19.435], [6.904, 0.385, 18.46], [1.416, 9.45, 19.463], [1.89, 1.582, 19.905], [10.595, 4.112, 23.157], [5.456, 3.334, 18.232], [8.843, 2.818, 23.529], [8.17, 4.382, 19.329], [1.845, 1.448, 22.051], [6.881, 8.511, 17.509], [5.344, 8.07, 23.537], [3.595, 4.11, 23.154], [0.316, 0.829, 17.508], [5.346, 1.447, 22.051], [3.224, 6.928, 13.935], [3.205, 4.485, 19.365], [7.568, 6.757, 14.52], [3.593, 2.859, 21.568], [10.59, 7.919, 19.403], [5.317, 1.638, 20.042], [1.848, 5.258, 23.588], [3.595, 0.332, 21.766], [8.845, 6.704, 22.068], [1.844, 2.818, 23.522], [2.915, 5.292, 16.484], [3.942, 8.789, 14.124], [8.845, 10.514, 23.585], [10.596, 5.588, 21.776], [7.054, 2.432, 19.268], [10.594, 9.367, 23.164], [1.248, 2.22, 16.599], [5.745, 1.493, 16.046], [5.345, 2.816, 23.523], [10.587, 2.863, 21.57], [9.849, 3.972, 14.164], [5.345, 5.257, 23.587], [9.3, 4.309, 17.372], [10.586, 8.114, 21.582], [8.842, 8.071, 23.543], [2.015, 9.386, 14.339], [7.093, 2.861, 21.569], [7.66, 4.001, 14.638], [8.844, 1.451, 22.054], [10.618, 0.63, 19.426], [5.347, 6.699, 22.065], [7.096, 4.11, 23.156], [10.484, 7.872, 14.604], [0.691, 4.058, 17.885], [1.93, 1.575, 14.88], [5.546, 10.274, 17.04], [3.595, 9.366, 23.16], [7.097, 5.586, 21.773], [1.846, 10.513, 23.582], [3.673, 2.601, 19.36], [5.344, 10.513, 23.583], [1.842, 8.071, 23.535], [8.847, 5.259, 23.589], [7.192, 9.086, 19.456], [2.135, 5.615, 18.313], [7.095, 9.365, 23.163], [9.94, 2.891, 15.861], [1.845, 6.7, 22.065], [7.096, 0.333, 21.769], [3.592, 8.111, 21.58], [9.28, 9.482, 19.33], [3.898, 10.275, 18.043], [8.077, 2.732, 17.482], [5.372, 6.892, 17.204], [8.963, 7.449, 16.058], [6.163, 6.46, 19.282], [8.344, 7.95, 8.844], [8.999, 1.985, 13.584], [7.332, 7.111, 12.234], [3.553, 7.324, 18.215], [4.555, 3.395, 16.24], [8.0, 6.009, 17.473], [7.787, 1.92, 15.614], [6.156, 5.342, 12.977], [9.437, 4.322, 12.162], [1.574, 6.282, 15.123], [0.287, 7.041, 17.584], [3.49, 4.844, 12.615], [3.948, 2.927, 14.047], [7.119, 3.582, 11.523]]}, "run_times": ["melt and quench of 2 cells with the learned potential PET-MAD, 64 runs (163 atoms): 2,035 to 5,457 s each on 4 vCPUs (AMD EPYC, Intel Xeon).", "r²SCAN relaxation, 127 runs (163 atoms): 138 to 1,285 s each on 16 vCPUs (AMD EPYC, Intel Xeon).", "HSE06 single point, 4 runs (163 atoms): 678 to 1,212 s each on 16 vCPUs (Intel Xeon)."]}